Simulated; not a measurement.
{"formula": "HfTi2Pt9", "space_group": "P4/mmm", "property": "plasma frequency and Fermi velocity", "method": {"name": "r²SCAN", "program": "The DFT code and BoltzTraP2 26.3.1", "known_error": "In our tests on 28 metals, its plasma frequencies missed the measured ones by 13% in the median and were mostly too high, most of all in the magnets Fe and FeSn, at 1.7 and 2.6 times the measured."}, "notes": ["BoltzTraP2 interpolated the bands from 702 irreducible k-points. The sums over the Fermi surface are at 300 K, without spin–orbit coupling. The plasma frequency is Drude's, unscreened. All electrons are taken to have one mean free path λ, which isn't calculated. Correlations that make electrons heavier are left out."], "structure": {"cell": {"a": 3.951, "c": 11.851}, "sites": [["Hf", "1a", 0, 0, 0], ["Ti", "2g", 0, 0, 0.3359], ["Pt", "1c", 0.5, 0.5, 0], ["Pt", "2e", 0, 0.5, 0.5], ["Pt", "2h", 0.5, 0.5, 0.3358], ["Pt", "4i", 0, 0.5, 0.1718]], "relaxed_in": "r²SCAN", "starting_structure": "a calculated one from the Alexandria database"}, "values": {"plasma_frequency_eV": 1.99, "rms_fermi_velocity_1e5_m_per_s": 3.98, "resistivity_times_mean_free_path_1e-16_ohm_m2": 60.2, "lowest_plasma_frequency_eV": 1.69, "highest_plasma_frequency_eV": 2.13, "resistivity_times_mean_free_path_along_best_axis_1e-16_ohm_m2": 58.3, "resistivity_times_mean_free_path_along_worst_axis_1e-16_ohm_m2": 64.3}, "ground_state": {"method": "r²SCAN", "program": "dft", "energy_above_hull_meV_per_atom": 9, "magnetic_order": "none"}, "notes_on_the_results": {"notes": ["The plasma frequency is 2.13 eV in the ab plane and 1.69 along c, with a root mean square of 1.99. On their own k-mesh, these sums have 0.15 states per eV and atom at the Fermi level.", "The resistivity times λ is 58.3 × 10⁻¹⁶ Ω m² in the ab plane and 64.3 along c, with a harmonic mean of 60.2."]}, "run_times": {"this_property": ["r²SCAN single point with band energies (12 atoms, 256 k-points, bands at 56 k-points): 23 s on 4 vCPUs (AMD EPYC).", "r²SCAN single point with band energies, 6 runs (12 atoms, 256 k-points): from 13 s (bands at 126 k-points) to 25 s (bands at 702 k-points) on 16 vCPUs (AMD EPYC), summing to 2.1 min.", "BoltzTraP2, band interpolation and Boltzmann transport, 4 runs (12 atoms, 12 bands): from 4 s (56 irreducible k-points) to 10 s (702 irreducible k-points) on 4 vCPUs (AMD EPYC), summing to 30 s.", "Together these used 37 vCPU-minutes."]}}